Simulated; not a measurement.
{"formula": "BiCo2GaS6", "space_group": "P2_1/m", "property": "spin–orbit splittings at the band edges", "method": {"name": "r²SCAN with spin–orbit coupling", "program": "dft", "known_error": "In our tests on 11 semiconductors with no atom heavier than tellurium, r²SCAN's split-off energies were typically 5% under the measured ones (in Carrier and Wei, arXiv:cond-mat/0403409), while its gaps are usually too narrow, and its spin splittings have had only one test against measurement (Sakano et al., arXiv:1205.3005)."}, "notes": ["The bands, and so the gap, were made self-consistent with spin–orbit coupling, with no atom moved.", "The crystal has an inversion, which with time reversal keeps every level twofold, so no band's spins are split.", "Coordinates of k are in the reciprocal axes of the conventional cell.", "The remaining notes are on the crystal's structure and ground state.", "Without spin–orbit coupling, the gap in r²SCAN of a compound of Pb, Bi or Po can be far wider than the real one, as it is in PbTe and Bi₂Te₃."], "caution": "Some of these results are doubtful; see the notes after them.", "values": {"r²SCAN_gap_without_the_coupling_eV": 0.49, "r²SCAN_gap_with_the_coupling_eV": 0.45, "valence_top_at": "zone-boundary point k = (0.5, 0, 0)", "conduction_bottom_at": "near k = (0, 0.32, 0.01)", "valence_spin_splitting_meV": 0, "valence_spin_splitting_coefficient_α_eV_Å": 0, "conduction_spin_splitting_meV": 0, "conduction_spin_splitting_coefficient_α_eV_Å": 0}, "structure": {"cell": {"a": 10.392, "b": 3.55, "c": 11.156, "beta": 114.93}, "sites": [["Bi", "2e", 0.0916, 0.25, 0.3599], ["Co", "2e", 0.2511, 0.25, 0.7562], ["Co", "2e", 0.4619, 0.25, 0.3598], ["Ga", "2e", 0.6548, 0.25, 0.9099], ["S", "2e", 0.0622, 0.25, 0.8123], ["S", "2e", 0.2562, 0.25, 0.1592], ["S", "2e", 0.4493, 0.25, 0.7147], ["S", "2e", 0.6269, 0.25, 0.5665], ["S", "2e", 0.6421, 0.25, 0.1064], ["S", "2e", 0.8495, 0.25, 0.3881]], "relaxed_in": "r²SCAN", "starting_structure": "a calculated one from the Open Quantum Materials Database"}, "ground_state": {"method": "r²SCAN", "program": "dft", "energy_above_hull_meV_per_atom": 63, "magnetic_order": "none"}, "notes_on_the_results": {"notes": ["In so narrow a gap the coupling may have inverted the bands, which this calculation doesn't check.", "Without the coupling, neither edge is a threefold level that lies clear of the other bands, so no split-off energy is given."]}, "run_times": {"this_property": ["r²SCAN+SOC single point with band energies (20 atoms, 48 k-points, with a search for the band edges over many further k-points): 31 s on 16 vCPUs (AMD EPYC)."]}}